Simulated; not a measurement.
{"formula": "ScTiSbO6", "space_group": "P-31c", "property": "point defect", "of": {"defect": "Si on Sb's site"}, "method": {"name": "r²SCAN supercell at one k-point, searched from several starting structures in PBEsol, relaxed in VASP, given its energies by single points in our DFT code, corrected for its size, and set against HSE06's band edges", "program": "VASP 6.6.1 for the supercells' structures, with our DFT code for their energies, our DFT code for the band edges and the permittivity, and pydefect 0.10.1 for the correction", "known_error": "Twenty-four acceptors' levels were 0.26 eV from measured ones on average, and mostly too deep, and localised holes were up to 0.8 eV too deep; formation energies were 0.5 eV off for Schottky and Frenkel pairs, nearly all in halides, and a like calculation of neutral oxygen vacancies was 0.8 eV off. All those tests but the oxygen vacancies' had VASP's energies for the supercells, and not our DFT code's. The cells weren't relaxed again in our DFT code, which would usually change the energies only slightly. A capture's relaxation and emission peak are more sensitive to that."}, "notes": ["Charges from +3 to −1 were calculated, in a supercell of 72 atoms whose images lie 10.2 Å apart. There, at one mean-value k-point, away from Γ, VASP relaxed 16 defect structures with PBEsol, and then, with r²SCAN, the best at each charge that the defect held. A relaxation stops, often at its first step in the second functional, once it is predicted to gain under 4 meV more in the first or 8 meV in the second, and that gain is counted. One that runs out of steps may have up to 50 meV left. The size correction (after Kumagai and Oba) uses a static permittivity of 27 to 28 by axis.", "Its structure at a charge of +1 isn't described here, and may differ by bonds that are broken or made. Only the nearest neighbours are listed, so longer bonds may be left out. In such a compound of Ti, HSE06's gap may be too wide as well as too narrow, and the levels' depths err with it. The edges' error also passes into the formation energies of charged states, and of those with a shallow or localised carrier.", "The remaining notes are on the crystal's structure and ground state.", "In a wide-gap oxide of Ti, V, Nb, Ta, Mo or W, the gap in r²SCAN is typically 0 to 15% below the measured edge of absorption, by our tests."], "caution": "Some of these results are doubtful; see the notes after them.", "values": {"host_band_gap_eV": 4.44, "stable_charges": null, "transition_levels": [{"charges": "+2/+1", "above_valence_band_eV": null, "below_conduction_band_eV": null}, {"charges": "+1/0", "above_valence_band_eV": null, "below_conduction_band_eV": null}, {"charges": "0/-1", "above_valence_band_eV": 1.19, "below_conduction_band_eV": 3.25, "kind": "hole localised at the defect"}], "formation_energy_with_fermi_level_at_valence_band_top_eV": {"+2": null, "+1": null, "0": 2.28, "-1": 3.47}, "formation_energy_with_fermi_level_in_mid_gap_eV": 1.25, "growth_for_these_energies": {"favours_the_defect": "most", "chemical_potentials_from_elements_at_0_K_eV": {"Si": -6.86, "Sb": -2.73}, "in_equilibrium_with": ["the phases into which the crystal would decompose, in its place", "O₂ gas at 1000 K and 1 bar", "solid ScSbO₄ from OQMD", "solid Sc₂Si₂O₇ from the Materials Project"]}, "unpaired_electrons": {"+2": null, "+1": 0, "0": 1, "-1": 0}, "capture_of_a_carrier": {"charge_before": 0, "captures": "electron", "zero_phonon_line_eV": 3.25, "relaxation_energy_eV": 1.24, "mean_phonon_energy_meV": 59, "huang_rhys_factor": 20.9, "classical_barrier_to_nonradiative_capture_eV": 0.81, "emission_peak_if_radiative_eV": 2.0, "emission_width_at_300_K_eV": 0.71}}, "structure": {"cell": {"a": 5.103, "c": 9.12}, "sites": [["Sc", "2b", 0, 0, 0], ["Ti", "2c", "1/3", "2/3", 0.25], ["Sb", "2d", "2/3", "1/3", 0.25], ["O", "12i", 0.0025, 0.3497, 0.1334]], "relaxed_in": "r²SCAN", "starting_structure": "a calculated one from the Alexandria database"}, "ground_state": {"method": "r²SCAN", "program": "our DFT code", "energy_above_hull_meV_per_atom": 58, "magnetic_order": "none"}, "notes_on_the_results": {"notes": ["Aligned by the mean electrostatic potential, HSE06's valence-band top lies 0.73 eV below r²SCAN's, and its conduction-band bottom 0.53 eV above r²SCAN's, whose gap is 3.17 eV with the supercell's settings. These values leave out spin–orbit coupling, which hardly changes the ground state's gap. Unless it is said below, a deep level stays put while those edges move, so its depth changes by that edge's shift.", "The formation energies and levels are from single points in our DFT code with r²SCAN, at the same k-point, on the structures that VASP relaxed: the perfect cell's and the defect's at charges of +3, +2, +1 and −1, and also as the trapped hole distorts it. The elements' energies are our DFT code's too, as the chemical potentials are. The structures, the spins, the orbitals that decide which states count and the relaxation that follows a capture are VASP's. So are r²SCAN's own gap and band edges above, and the energy by which the perfect crystal traps a carrier, which therefore compares only roughly with the energies here.", "At the level (0/−1) the hole is localised on a single O (one with 1 Sc, 1 Si and 1 Ti neighbours). Its energy is taken from the orbital that it empties, in the distorted cell with that orbital filled, since r²SCAN would spread it out, and moves with the valence-band top from r²SCAN to HSE06.", "At a charge of −1, it has 6 O at 1.80 Å, where Sb had 6 O at 1.98 Å. At a charge of +2, with one unpaired electron and 65% of the atoms' spin on three O, it has 6 O at 1.67 to 1.85 Å, where Sb had 6 O at 1.98 Å, and lies 0.4 Å off the site, and two O have formed a bond of 1.48 Å. At a charge of 0 the defect has the localised hole. 66% of its orbital is on one O, with 13% on another O nearby. The first O's bond to Si, of 1.80 Å, lengthens by 0.01 Å, its bond to Ti, of 1.91 Å, lengthens by 0.25 Å, and its bond to Sc, of 2.17 Å, lengthens by 0.14 Å.", "These energies put the crystal 58 meV per atom above its competing phases of other formulas, so it is taken as level with them, which narrows the chemical potentials' range or fixes them.", "At a charge of 0 the defect can capture an electron from the conduction-band bottom, which frees 3.25 eV. The atoms then move, by 2.5 amu^½ Å in mass-weighted distance, and give 1.24 eV to phonons, so the emission peaks at 2.00 eV. Of that relaxation, 0.37 eV is the correction for the cell's size, mostly for the ions' polarisation beyond it. The motion and its forces are only those within the cell. By the forces that set off that motion, the phonons' mean energy is 59 meV, and so the Huang–Rhys factor is 21. That makes the band 0.64 eV wide at half its height in the cold, and 0.71 eV at 300 K. The two states' parabolas cross 0.81 eV up, which is the classical barrier to capture without light. Any error in HSE06's gap passes into these energies. Stiff modes rule the phonons' mean energy, so the Huang–Rhys factor is a lower bound. The electron is taken from its band's edge, though by this method it first traps itself in this crystal, by 0.42 eV, which would lower the zero-phonon line by as much. In our tests in GaN, this method's emission peaks were 0.15 to 0.9 eV too low.", "The closed shell at a charge of +1 came out unstable beside a stable open one, from whose structure it wasn't started. So a lower form or spin of it may have been missed, and its energy and levels aren't settled. By this method a hole also traps itself in the perfect crystal, by 0.67 eV, so no more than the rest of its depth binds it to the defect.", "These numbers aren't settled, and are only for information. With the Fermi level at the valence-band top, the formation energy came out at 2.14 eV at a charge of +1.", "O₂ is taken as no richer than at 1000 K and 1 bar, and all else is at 0 K. With the Fermi level less than 0.97 eV below the conduction-band bottom its energy is below zero, so it would form until it had pushed the Fermi level back. No growth is in equilibrium with so unstable a crystal. Its own atoms' chemical potentials are on average 0.06 eV higher than those that are used, and one element's may be many times that, which would shift the formation energies, but not the levels.", "With two or more holes, this defect may have a lower structure than the search found, since two O atoms can then bond, and not every pair was tried. So the values that this is likeliest to change aren't given, and the others are for the structures that were found."]}, "run_times": {"this_property": ["Our DFT code, r²SCAN single point (18 atoms, 48 k-points): 11 s on 4 vCPUs (Intel Xeon).", "Our DFT code, HSE06 single point with band energies (18 atoms, 32 k-points, bands at 1 k-point): 31 s on 16 vCPUs (Intel Xeon).", "Our DFT code, r²SCAN single point with band energies (18 atoms, 144 k-points, bands at 4 k-points): 23 s on 4 vCPUs (Intel Xeon).", "Our DFT code, r²SCAN DFPT Γ-point phonons, permittivity and Born charges with their ground state (18 atoms, 48 k-points, further k-points of its own for the field's response): 26 s on 16 vCPUs (AMD EPYC).", "pydefect, finite-size charge corrections, 22 runs: 1 to 2 s each on 4 vCPUs (AMD EPYC), summing to 39 s.", "Our DFT code, r²SCAN single point, 6 runs (72 atoms, 1 k-point): from 27 s (charged cell) to 1.8 min on 4 vCPUs (Intel Xeon), summing to 4.8 min.", "Our DFT code, r²SCAN single point with band energies (18 atoms, 144 k-points, bands at 14 k-points): 36 s on 4 vCPUs (Intel Xeon).", "Its runs, timed or not, include those on the perfect crystal, and any on an element, but not those behind its hull of competing phases."]}}